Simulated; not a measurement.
{"formula": "Hf4ZnInC2", "space_group": "P-6m2", "property": "Bader charges", "method": {"name": "r²SCAN, with Bader's analysis of the density", "program": "our DFT code", "known_error": "In our tests on over 100 crystals, our DFT code's and VASP's mean charges of an element differed by 0.01 e in the median, and by about 0.3 e at most, in perchlorates, where our DFT code's match a calculation with all the electrons."}, "notes": ["A Bader charge is not an oxidation state: in a salt it's usually smaller, and in an alloy it also counts how the atoms share the space.", "Our own script averages the atoms' charges, and gives any maximum of the density on a bond between two like atoms of a non-metal or metalloid to those atoms.", "Electrons between the atoms, as in an electride, count as an atom's unless the density has a maximum there.", "The values leave out spin–orbit coupling."], "values": {"mean_charges_e": {"Hf": 1.63, "Zn": -1.04, "In": -0.93, "C": -2.28}, "mean_basin_volumes_Å3": {"Hf": 14.2, "Zn": 23.6, "In": 27.3, "C": 14.0}}, "structure": {"cell": {"a": 3.286, "c": 14.504}, "sites": [["Hf", "2g", 0, 0, 0.3286], ["Hf", "2h", "1/3", "2/3", 0.1575], ["Zn", "1a", 0, 0, 0], ["In", "1d", "1/3", "2/3", 0.5], ["C", "2i", "2/3", "1/3", 0.2442]], "relaxed_in": "r²SCAN", "starting_structure": "a calculated one from the Open Quantum Materials Database"}, "ground_state": {"method": "r²SCAN", "program": "our DFT code", "energy_above_hull_meV_per_atom": 59, "magnetic_order": "none"}, "run_times": {"this_property": ["Our DFT code, r²SCAN single point with Bader charges (8 atoms, 900 k-points): 57 s on 4 vCPUs (AMD EPYC)."]}}